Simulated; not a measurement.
{"formula": "PtS2", "space_group": "Pnma", "property": "band gap", "method": {"name": "HSE06, without phonons or spin–orbit coupling, but for the values that name the coupling", "program": "dft", "known_error": "In our tests on nine compounds of Pd, Pt or Ir without moments, none an oxide, fluoride or chloride, HSE06 missed the measured gap by 0.3 eV on average, either way."}, "notes": ["HSE06's band edges were sought on its k-mesh, at points where the ground state's bands lie at or near their edges, and where its own levels pointed to a narrower gap. So a place that symmetry doesn't fix is usually taken from those bands, and is only rough.", "The change that spin–orbit coupling makes to the gap is from HSE06 made self-consistent with it.", "Coordinates of k are in the reciprocal axes of the conventional cell."], "structure": {"cell": {"a": 10.856, "b": 3.563, "c": 5.787}, "sites": [["Pt", "4c", 0.1366, 0.25, 0.0775], ["S", "4c", 0.235, 0.25, 0.4511], ["S", "4c", 0.4889, 0.25, 0.7278]], "relaxed_in": "r²SCAN", "starting_structure": "a calculated one from the Open Quantum Materials Database"}, "values": {"band_gap_eV": 1.11, "gap_type": "indirect", "valence_top_at": "near k = (0.28, 0, 0.26)", "conduction_bottom_at": "near k = (0, 0.29, 0)", "least_direct_gap_eV": 1.38, "least_direct_gap_at": "near k = (0, 0, 0.36)", "band_gap_with_spin_orbit_eV": 1.14, "least_direct_gap_with_spin_orbit_eV": 1.43}, "measured": ["Measured on PtS2 (P-3m1): band gap 0.95 eV."], "ground_state": {"method": "r²SCAN", "program": "dft", "energy_above_hull_meV_per_atom": 86, "band_gap_eV": 0.57, "band_gap_with_spin_orbit_eV": 0.59, "magnetic_order": "none"}, "notes_on_the_results": {"notes": ["The remaining notes are on the crystal's structure and ground state.", "The crystal lies 86 meV per atom above another structure of this formula, a measured one (COD 1541044) in space group P-3m1."]}, "run_times": {"this_property": ["HSE06 single point with band energies, 2 runs (12 atoms): 16 s (30 k-points, bands at 3 k-points) and 29 s (72 k-points, bands at 8 k-points) on 16 vCPUs (AMD EPYC).", "HSE06+SOC single point with band energies (12 atoms, 30 k-points, bands at 3 k-points): 2.0 min on 16 vCPUs (Intel Xeon).", "Together these used 45 vCPU-minutes."]}}